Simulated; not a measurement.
{"formula": "SrAl4Se7", "space_group": "Pmn2_1", "property": "refractive index and optical absorption", "method": {"name": "r²SCAN+rVV10 by independent particles, moved to HSE06's gap, without excitons, local fields, phonons or spin–orbit coupling", "program": "dft", "known_error": "In our tests on 54 crystals with direct gaps over 1.2 eV, it missed the refractive index measured below the gap by 3% on average, while Abbe numbers were about a quarter too high, and absorption near the edge was often only half the measured."}, "notes": ["The onsets share the error of HSE06's gap. In our tests on 150 semiconductors to which it gave 1 to 4 eV, HSE06 missed the measured gap by 0.3 eV on average, and was up to about 1 eV too narrow in ionic ones.", "The remaining notes are on the crystal's structure and ground state.", "The gap in r²SCAN+rVV10 is typically 20 to 30% too narrow, by our tests."], "caution": "Some of these results are doubtful; see the notes after them.", "values": {"refractive_index_at_long_wavelengths": 2.32, "electronic_permittivity": 5.36, "refractive_index_at_589_nm": 2.43, "refractive_index_at_589_nm_by_polarisation": {"along a": 2.46, "along b": 2.41, "along c": 2.41}, "birefringence_at_long_wavelengths": 0.043, "birefringence_at_589_nm": 0.05, "abbe_number": 16, "onset_of_direct_absorption_at_1_per_μm_eV": 3.76, "onset_above_band_gap_eV": 0.23, "onset_of_direct_absorption_at_10_per_μm_eV": 4.22, "direct_absorption_at_589_nm_per_μm": 0, "efficiency_of_an_ideal_solar_cell_0.5_μm_thick_by_direct_absorption_percent": 0.4}, "structure": {"cell": {"a": 15.519, "b": 6.508, "c": 6.223}, "sites": [["Sr", "2a", 0, 0.1107, 0], ["Al", "4b", 0.1204, 0.6606, 0.3004], ["Al", "4b", 0.249, 0.1765, 0.3142], ["Se", "2a", 0, 0.847, 0.432], ["Se", "4b", 0.1141, 0.3128, 0.4097], ["Se", "4b", 0.1154, 0.6981, 0.9207], ["Se", "4b", 0.2457, 0.182, 0.9219]], "relaxed_in": "r²SCAN+rVV10", "starting_structure": "a calculated one from the Alexandria database"}, "ground_state": {"method": "r²SCAN+rVV10", "program": "dft", "energy_above_hull_meV_per_atom": 49, "magnetic_order": "none"}, "notes_on_the_results": {"notes": ["Every transition is moved up by 0.47 eV, which makes the least direct gap 3.54 eV, as in HSE06. The band gap in HSE06 is 3.52 eV, and without phonons nothing is absorbed between the two.", "The transition across r²SCAN+rVV10's least direct gap, at Γ, is weak: its Kane energy 2|p|²/m is 0.01 eV, as a mean over polarisations (0.00 along a, 0.03 along b and 0.00 along c). That is summed over the 2 transitions within about 0.03 eV of the lowest. The first transition at that point whose mean Kane energy is 1 eV or more lies 0.15 eV higher.", "The polarisations' onsets lie close together: their spread, from where one reaches 1 per μm to where all do, is 0.02 eV.", "Up to 11 eV, the mean ε₂, smoothed by 0.1 eV, has a peak of 10 at 6.5 eV.", "Spin–orbit coupling, which is left out, narrows the band gap by 0.06 eV, and may move the onsets by as much."]}, "run_times": {"this_property": ["HSE06 single point with band energies (24 atoms, 8 k-points, bands at 6 k-points): 53 s on 16 vCPUs (AMD EPYC).", "r²SCAN+rVV10 single point with independent-particle optics (24 atoms, 36 k-points, 18-point k-mesh for the optics, 257 bands, k·p interpolation between the k-points): 3.2 min on 4 vCPUs (AMD EPYC).", "r²SCAN+rVV10 single point with independent-particle optics (24 atoms, 36 k-points, 1 k-point for the optics, 59 empty bands): 39 s on 16 vCPUs (AMD EPYC).", "Together these used 37 vCPU-minutes."]}}